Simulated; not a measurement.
{"material": "amorphous Si₆₉Al₁₇Ca₁₄ oxynitride with 25% N", "nominal_atomic_percent": {"Al": 6.59, "Ca": 5.43, "N": 15.3, "O": 45.91, "Si": 26.77}, "how_its_cells_were_made": "The learned potential PET-MAD-S 1.6 cooled 6 melts of about 100 atoms (starting temperature 3600 to 4400 K) at 79 to 96 K/ps, with its pressure corrected to DFT's, to 45% of their starting temperature, and then to 300 K in a few ps. VASP, in r²SCAN+rVV10 without spin, then relaxed each glass's atoms and volume at 0 K. Springs kept the hot anions from pairing. So fast a quench leaves more disorder than a real glass has, and the composition may really crystallise or unmix.", "cell": "Number 1 of 6. One cell's values scatter about the glass's.", "atoms_in_the_cell": {"Al": 7, "Ca": 5, "N": 15, "O": 45, "Si": 26}, "structure": {"method": "A learned potential's quench, last relaxed in r²SCAN+rVV10 by our DFT code.", "cubic_cell_side_angstrom": 10.807, "positions_angstrom": {"Al": [[0.22, 6.57, 9.13], [10.7, 1.97, 6.65], [2.1, 7.42, 7.58], [9.57, 6.77, 6.82], [3.76, 4.24, 3.98], [7.96, 5.24, 0.14], [6.64, 10.34, 9.48]], "Ca": [[5.92, 1.95, 3.66], [7.12, 8.08, 1.65], [0.61, 7.06, 1.33], [8.13, 10.49, 6.1], [1.85, 7.68, 4.49]], "N": [[5.37, 0.53, 0.1], [3.34, 2.29, 1.22], [0.71, 2.92, 0.95], [8.27, 3.66, 3.6], [4.95, 8.64, 1.28], [8.58, 5.64, 5.64], [10.49, 8.32, 10.17], [9.57, 1.45, 2.32], [2.08, 6.74, 9.31], [5.47, 2.95, 10.23], [3.31, 10.57, 7.26], [4.38, 8.23, 4.0], [3.12, 1.45, 9.34], [4.22, 0.41, 3.19], [7.61, 1.08, 9.69]], "O": [[9.88, 10.72, 9.05], [2.58, 9.92, 4.81], [9.09, 6.97, 8.53], [3.09, 2.89, 7.0], [5.27, 10.27, 5.43], [6.74, 5.41, 1.28], [0.44, 6.47, 7.3], [6.42, 5.71, 3.78], [7.2, 4.82, 9.46], [1.47, 0.98, 2.66], [6.1, 7.03, 5.85], [1.33, 8.79, 6.72], [7.58, 8.9, 9.87], [7.17, 2.27, 1.5], [2.38, 7.8, 2.29], [10.6, 7.43, 3.57], [2.27, 3.95, 3.09], [3.55, 7.45, 6.59], [7.94, 7.74, 3.92], [3.7, 5.8, 4.76], [4.55, 5.48, 9.8], [5.37, 4.1, 7.7], [10.6, 5.15, 10.17], [4.45, 6.22, 2.16], [9.62, 9.89, 3.95], [8.04, 10.0, 1.85], [9.08, 1.49, 7.32], [10.2, 3.34, 5.65], [2.95, 10.51, 0.94], [4.09, 9.62, 9.64], [0.24, 0.07, 0.54], [6.16, 10.17, 7.8], [9.36, 8.3, 5.93], [9.73, 2.61, 9.71], [7.69, 0.67, 4.14], [4.72, 3.31, 5.14], [9.05, 3.96, 0.96], [0.76, 0.54, 6.11], [5.41, 1.59, 6.92], [2.52, 3.99, 9.27], [8.6, 6.86, 0.3], [1.54, 9.99, 9.2], [0.81, 2.41, 8.04], [5.0, 3.85, 2.74], [2.42, 5.04, 0.7]], "Si": [[5.66, 4.37, 9.29], [4.97, 0.02, 6.91], [4.0, 7.76, 2.34], [4.52, 7.09, 5.35], [9.04, 4.15, 4.94], [10.39, 3.66, 10.73], [7.28, 6.5, 4.85], [1.91, 10.24, 6.27], [4.17, 1.91, 10.6], [2.92, 5.43, 9.94], [8.85, 7.91, 9.87], [2.99, 10.6, 8.93], [5.69, 5.24, 2.42], [8.67, 0.08, 2.99], [4.15, 9.94, 4.25], [4.67, 3.02, 6.71], [4.38, 9.91, 0.45], [3.01, 0.84, 2.14], [9.09, 1.33, 8.95], [8.58, 2.85, 2.2], [6.61, 1.79, 0.02], [2.24, 3.6, 1.51], [2.32, 2.67, 8.4], [0.29, 1.32, 1.59], [0.15, 9.96, 10.01], [9.47, 8.31, 4.29]]}}, "density": {"method": "The volume that VASP's r²SCAN+rVV10 gave after the learned potential's quench.", "known_error": "It was 4% from the measured density (root mean square) in 45 oxide glasses and dense films.", "g_per_cm3": 2.7}, "thermal_conductivity": {"method": "Calculated by the harmonic theory of Allen and Feldman, in r²SCAN+rVV10 without spin, by our plane-wave PAW DFT code. That relaxed the cell's atoms again at its volume, to 0.003 eV/Å, and found its force constants by perturbation theory, at 500 eV and Γ. They were interpolated to 4×4×4 wavevectors, with the long-ranged forces of the Born charges. A mode's diffusivity sums its couplings to the others by the heat flux, and we gave that sum's delta function a Gaussian's standard deviation of 1.5 meV, which is four spacings of the lower half of the modes. The modes have Bose–Einstein statistics, and the structure is frozen at every temperature. Anharmonicity, the long free paths of sound waves, any electrons' heat and a film's interfaces are left out.", "known_error": "It usually reads low, and it failed its check on films. For about 55 bulk oxide glasses at room temperature, it gave a median 0.8 of the measured value, and 0.65 to 1.1 for eight in ten. About a quarter of those were measured as diffusivities, which we multiplied by our own heat capacities. For 19 oxide and nitride films the median was 0.8 too, but that range was 0.5 to 1.6, and it predicted the changes between one laboratory's films no better than assuming none. In–Zn and In–Ga–Zn oxides read 0.45 to 0.75, and no oxide of Hf or Zr could be checked. Other temperatures are nearly unchecked, and the cold values can be much lower still, as Si₃N₄'s was at 100 K.", "at_300_k_w_per_m_k": 0.994, "along_x_y_and_z_at_300_k_w_per_m_k": [1.06, 0.923, 0.996], "by_temperature_w_per_m_k": {"100 K": 0.444, "150 K": 0.654, "200 K": 0.805, "250 K": 0.913, "300 K": 0.994, "400 K": 1.1, "500 K": 1.17, "600 K": 1.21}}, "dielectric_response": {"method": "Perturbation theory in r²SCAN+rVV10 by our DFT code, on a shifted 2×2×2 mesh, with the ions' part from the harmonic modes at Γ. One soft mode can dominate that part in a cell.", "known_error": "These weren't themselves checked against measurements. In 356 oxide cells both constants were a median 2% above those of a method in VASP, whose static constant erred by about 25% against measured oxides. That one was 1.6 to 1.8 times too high for five of nine films with much La or Zr, and only 0.4 to 0.6 of the four highest measured constants, those of Nb₂O₅, SrTa₂O₆, LaLuO₃ and a bismuth borate.", "electronic_dielectric_constant": 2.79, "static_dielectric_constant": 6.93, "mean_born_charges_e": {"Al": 2.8, "Ca": 2.38, "N": -2.13, "O": -1.8, "Si": 3.13}}, "run_times": ["r²SCAN+rVV10 relaxation, perturbation theory with a field and Allen–Feldman sums in our DFT code (98 atoms): 519 s on 16 vCPUs (AMD EPYC)."]}